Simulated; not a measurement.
{"formula": "CaMgSi2O6", "space_group": "C2/c", "property": "electronic permittivity and Born charges", "method": {"name": "HSE06 perturbation theory, with the ions held, on the structure from r²SCAN", "program": "dft", "known_error": "In our tests of HSE06 on 19 crystals without moments, the electronic permittivity was typically 2% from the measured one, and at worst 35% too low."}, "notes": ["The indices and the reflectance, at normal incidence, hold well below the gap and above the vibrations, and the polarisability is by Clausius and Mossotti's relation. A single permittivity is a mean over directions, and the single index and the reflectance follow from the mean electronic permittivity. The principal indices are listed lowest first, and the birefringence is their spread.", "Tensors have x along a and y in the plane of a and b, and a Born tensor is that of the atom at its site's listed position, with a row for each direction of the field. An element's sites are numbered in the structure's order.", "The structure's stability wasn't tested in HSE06.", "The remaining notes are on the crystal's structure and ground state.", "The gap in r²SCAN is typically 20 to 30% too narrow, by our tests."], "values": {"electronic_permittivity": 2.57, "refractive_index": 1.6, "principal_refractive_indices": [1.593, 1.601, 1.618], "birefringence": 0.026, "reflectance_below_the_gap": 0.054, "electronic_polarisability_Å3_per_formula_unit": 10.3, "electronic_permittivity_tensor": [[2.54, 0, 0], [0, 2.56, 0], [0, 0, 2.62]], "born_charges_e": [{"site": "Ca", "mean": 2.36, "tensor": [[2.23, 0, -0.03], [0, 2.46, 0], [-0.03, 0, 2.4]]}, {"site": "Mg", "mean": 2.0, "tensor": [[1.95, 0, 0.12], [0, 2.01, 0], [0.09, 0, 2.03]]}, {"site": "Si", "mean": 3.24, "tensor": [[3.18, 0.23, -0.11], [0.02, 3.02, 0.21], [-0.07, 0.12, 3.52]]}, {"site": "O1", "mean": -1.77, "tensor": [[-1.61, -0.55, -0.05], [-0.54, -2.11, -0.22], [-0.07, -0.18, -1.57]]}, {"site": "O2", "mean": -1.83, "tensor": [[-2.18, 0.04, -0.29], [0.11, -1.53, 0.02], [-0.28, 0.02, -1.78]]}, {"site": "O3", "mean": -1.83, "tensor": [[-1.47, 0.33, 0.41], [0.31, -1.62, -0.75], [0.4, -0.78, -2.38]]}]}, "measured": ["Measured: refractive index 1.69 (diopside, at 589 nm, birefringent, single value).", "Measured: refractive index 1.695 (powder, white light).", "Measured: refractive index 1.69 (diopside, single crystal, single value for birefringent gem).", "Measured: size of the birefringence 0.03 (diopside, single crystal, at 589 nm, natural mineral, gamma minus alpha).", "Measured: size of the birefringence 0.03 (diopside, at 589 nm)."], "structure": {"cell": {"a": 10.012, "b": 9.699, "c": 5.505, "beta": 110.84}, "sites": [["Ca", "4e", 0, 0.107, 0.25], ["Mg", "4e", 0, 0.7601, 0.25], ["Si", "8f", 0.1996, 0.417, 0.1987], ["O", "8f", 0.1143, 0.2751, 0.1114], ["O", "8f", 0.1272, 0.096, 0.6861], ["O", "8f", 0.1547, 0.4882, 0.4315]], "relaxed_in": "r²SCAN", "starting_structure": "a calculated one from the Materials Project"}, "ground_state": {"method": "r²SCAN", "program": "dft", "energy_above_hull_meV_per_atom": 80, "magnetic_order": "none"}, "notes_on_the_results": {"notes": ["The remaining notes are on the crystal's structure and ground state.", "The crystal lies 80 meV per atom above another structure of this formula, a measured one (COD 1000007) in space group C2/c too but with its atoms arranged differently."]}, "run_times": {"this_property": ["HSE06 single point (20 atoms, 12 k-points): 7 s on 16 vCPUs (AMD EPYC).", "HSE06 DFPT permittivity and Born charges with their ground state (20 atoms, 12 k-points, further k-points of its own for the field's response): 67 s on 16 vCPUs (Intel Xeon).", "Together these used 20 vCPU-minutes."]}}